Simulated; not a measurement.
{"formula": "Sr2Cu4GeSb3", "space_group": "P-4m2", "property": "electric field gradients and quadrupole couplings", "method": {"name": "r²SCAN", "program": "dft", "known_error": "In our tests on 74 crystals, 83 quadrupole couplings of various elements lay typically 10% from the measured ones, and within 25% four times in five, though small ones can be far off."}, "notes": ["The gradients are for atoms at rest. Vzz is the tensor's principal value of largest size. A coupling is the size of eQVzz/h, for the isotope's tabulated quadrupole moment Q (Stone, IAEA, INDC(NDS)-0833, 2021). A site's number counts its element's sites in the structure's order.", "Spin–orbit coupling is left out, which can move the gradients at and beside Sb. In our tests it moved some heavy elements' by next to nothing, and Bi's in Bi₂Se₃ by over half."], "caution": "Some of these results are doubtful; see the notes after them.", "values": {"sites": {"Sr": {"Vzz_1e21_V_per_m2": 1.79, "asymmetry": 0.3, "isotope": "87Sr", "quadrupole_coupling_size_MHz": 13.2, "highest_NQR_line_MHz": 2.18}, "Cu1": {"Vzz_1e21_V_per_m2": -0.23, "asymmetry": 0.0, "Vzz_axis": "along c", "isotope": "63Cu", "quadrupole_coupling_size_MHz": 1.25, "highest_NQR_line_MHz": 0.624}, "Cu2": {"Vzz_1e21_V_per_m2": -0.15, "asymmetry": 0.0, "Vzz_axis": "along c", "isotope": "63Cu", "quadrupole_coupling_size_MHz": 0.814, "highest_NQR_line_MHz": 0.407}, "Cu3": {"Vzz_1e21_V_per_m2": -2.26, "asymmetry": 0.21, "Vzz_axis": "along c (towards a neighbouring Sb)", "isotope": "63Cu", "quadrupole_coupling_size_MHz": 12.0, "highest_NQR_line_MHz": 6.05}, "Ge": {"Vzz_1e21_V_per_m2": -17.0, "asymmetry": 0.0, "isotope": "73Ge", "quadrupole_coupling_size_MHz": 80.4, "highest_NQR_line_MHz": 13.4}, "Sb1": {"Vzz_1e21_V_per_m2": -20.8, "asymmetry": 0.0, "isotope": "121Sb", "quadrupole_coupling_size_MHz": 273, "highest_NQR_line_MHz": 81.9}, "Sb2": {"Vzz_1e21_V_per_m2": -0.96, "asymmetry": 0.92, "isotope": "121Sb", "quadrupole_coupling_size_MHz": 12.7, "highest_NQR_line_MHz": 3.39}}}, "structure": {"cell": {"a": 4.442, "c": 10.82}, "sites": [["Sr", "2g", 0, 0.5, 0.2473], ["Cu", "1a", 0, 0, 0], ["Cu", "1b", 0.5, 0.5, 0], ["Cu", "2g", 0, 0.5, 0.6276], ["Ge", "1c", 0.5, 0.5, 0.5], ["Sb", "1d", 0, 0, 0.5], ["Sb", "2g", 0, 0.5, 0.8674]], "relaxed_in": "r²SCAN", "starting_structure": "a calculated one from the Alexandria database"}, "ground_state": {"method": "r²SCAN", "program": "dft", "energy_above_hull_meV_per_atom": 17, "magnetic_order": "none"}, "notes_on_the_results": {"notes": ["At Cu1, a coarser mesh of k-points changes the gradient by 5%.", "At Cu2, a coarser mesh of k-points changes the gradient by 7%.", "By Löwdin's projections, Cu1's d orbitals hold 9.78 electrons, and dxy + dx²−y² − (dxz + dyz)/2 − dz² is +0.02, with z along the axis of Vzz; Cu2's d orbitals hold 9.78 electrons, and dxy + dx²−y² − (dxz + dyz)/2 − dz² is +0.02, with z along the axis of Vzz; Cu3's d orbitals hold 9.74 electrons, and dxy + dx²−y² − (dxz + dyz)/2 − dz² is −0.01, with z along the axis of Vzz. These counts move charge from anions to cations, so they compare only between sites with like neighbours, and to about 0.03 electron. A positive imbalance makes Vzz more positive, but uneven p orbitals, which aren't counted, often outweigh it.", "At Sr, Ge, Sb1 and Sb2, a coarser mesh of k-points may change the gradient by up to a quarter, or by 0.04 × 10²¹ V/m² where it is small.", "Where the asymmetry is near 1, Vzz's sign and axis say little."]}, "run_times": {"this_property": ["r²SCAN single point with electric field gradients (10 atoms, 1,960 k-points): 40 s on 16 vCPUs (AMD EPYC).", "r²SCAN single point with electric field gradients (10 atoms, 800 k-points): 44 s on 4 vCPUs (AMD EPYC).", "r²SCAN single point (10 atoms, 384 k-points): 31 s on 4 vCPUs (AMD EPYC).", "Together these used 16 vCPU-minutes."]}}